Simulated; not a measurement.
{"formula": "CeHS", "space_group": "P6_3/mmc", "property": "magnetic ground state among collinear orders", "method": {"name": "r²SCAN", "program": "dft", "known_error": "On compounds of Ce, Yb and the actinides in our tests, it told rightly whether a magnet has a net moment or is an antiferromagnet in 29 of 41, and gave moments to 30 of 43 that have no magnetic order."}, "notes": ["The moments are spins alone, and a site's is that within a sphere whose radius is about 0.4 of its atom's shortest bond.", "r²SCAN leaves the 4f electron of trivalent Ce at the Fermi level, which can make an insulator a metal. A partly filled 4f shell has several states in r²SCAN, and a calculation can end in one that is up to 0.1 eV per atom above the lowest.", "Beside the open 4f shell of trivalent Ce, Eu or Yb, the gap in r²SCAN usually opens at the 4f levels, and was 4 to 8 times too narrow in our tests on five oxides.", "The moment on Ce is the spin alone, without the orbital moment, which opposes the spin and is usually larger."], "caution": "Some of these results are doubtful; see the notes after them.", "values": {"magnetic_order": "ferromagnetic", "kind_of_order_is_decided_in_this_method": false, "net_moment_μB_per_formula_unit": 1.0, "magnetisation_T": 0.22, "site_moments_μB": {"Ce": 0.91}, "list_of_orders_from_another_structure_or_filling": [{"order": "spins opposed in 2/3 of the Ce–Ce pairs at 3.97 Å, 2/3 at 4.44 Å and 1/3 at 5.95 Å", "energy_meV_per_magnetic_atom": -127}, {"order": "spins opposed in 2/3 of the Ce–Ce pairs at 3.97 Å, 2/3 at 4.44 Å and none at 5.95 Å", "energy_meV_per_magnetic_atom": -48}, {"order": "spins opposed in 2/3 of the Ce–Ce pairs at 3.97 Å, 1/3 at 4.44 Å and all at 5.95 Å", "energy_meV_per_magnetic_atom": -6.2}, {"order": "spins opposed in 2/3 of the Ce–Ce pairs at 3.97 Å, half at 4.44 Å and half at 5.95 Å", "energy_meV_per_magnetic_atom": -5.5}, {"order": "parallel spins", "energy_meV_per_magnetic_atom": 0}]}, "structure": {"cell": {"a": 3.987, "c": 7.575}, "sites": [["Ce", "2c", "1/3", "2/3", 0.25], ["H", "2d", "1/3", "2/3", 0.75], ["S", "2a", 0, 0, 0]], "relaxed_in": "r²SCAN", "starting_structure": "a calculated one from the Alexandria database"}, "ground_state": {"method": "r²SCAN", "program": "dft", "energy_above_hull_meV_per_atom": 0}, "notes_on_the_results": {"notes": ["By their coarse meshes of k-points, the list's energies can be several meV off.", "The magnetic order is undecided, since the lowest states are too close to rank with confidence. One of them has opposed spins and no net moment, and the values are for another. The pairs that S bridges at over 140° are Ce–S–Ce at 5.96 Å (180°).", "This is the lowest state found from eight collinear starts. The list's distances and energies, per Ce, are from rougher runs with fewer k-points, on the structure to which parallel spins first relaxed. With the two compared states relaxed and with the full k-points, the best other state (spins opposed in none of the pairs at 3.97 Å, all at 4.44 Å and all at 5.95 Å) lies 0.4 meV per Ce higher. The gap depends on the order: in r²SCAN and on the same k-points, another state, with opposed spins and no net moment, has a gap that is 0.23 eV wider. The list leaves out further states, from +1.5 up.", "Parallel spins gain 134 meV per Ce by a distortion that changes the crystal's symmetry, to which an opposed order led, and the comparison allows for that. Much of that gain may come from another filling of the f orbitals, and not from the atoms' moves.", "A distortion to a lower symmetry strains the crystal by up to 0.4% and shifts atoms by up to 0.02 Å, which is averaged out in the structure that is given.", "The list is from before parallel spins gained 134 meV per Ce, so its differences hold much of that gain, and aren't couplings of the spins."]}}